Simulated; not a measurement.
{"formula": "Zn2CrN3", "space_group": "Cmc2_1", "property": "electronic permittivity and Born charges", "method": {"name": "HSE06 perturbation theory, with the ions held, on the structure from r²SCAN, in its magnetic order", "program": "dft", "known_error": "In our tests of HSE06 on 15 magnetic insulators, beside four in which it gave no value or didn't finish, the electronic permittivity was typically 6% from the measured one, and no crystal's mean error was much over 10%, except in two compounds of Eu, whose values were 20 and 51% too high."}, "notes": ["HSE06, or a U, can also open a gap in a crystal that is really a metal, and an insulator's response then doesn't apply to it.", "The indices and the reflectance, at normal incidence, hold well below the gap and above the vibrations, and the polarisability is by Clausius and Mossotti's relation. A single permittivity is a mean over directions, and the single index and the reflectance follow from the mean electronic permittivity. The principal indices are listed lowest first, and the birefringence is their spread.", "Tensors have x along a and y in the plane of a and b, and a Born tensor is that of the atom at its site's listed position, with a row for each direction of the field. An element's sites are numbered in the structure's order.", "The structure's stability wasn't tested in HSE06.", "The remaining notes are on the crystal's structure and ground state.", "r²SCAN can give a metal moments that are too large, or that the real one lacks, and can choose the wrong order."], "caution": "Some of these results are doubtful; see the notes after them.", "structure": {"cell": {"a": 9.479, "b": 5.532, "c": 5.164}, "sites": [["Zn", "8b", 0.1638, 0.1659, 0], ["Cr", "4a", 0, 0.3333, 0.4866], ["N", "4a", 0, 0.3598, 0.8442], ["N", "8b", 0.1535, 0.183, 0.3928]], "relaxed_in": "r²SCAN", "starting_structure": "a calculated one from the Materials Project"}, "values": {"electronic_permittivity": 8.41, "refractive_index": 2.9, "principal_refractive_indices": [2.849, 2.911, 2.939], "birefringence": 0.09, "reflectance_below_the_gap": 0.237, "electronic_polarisability_Å3_per_formula_unit": 11.5, "electronic_permittivity_tensor": [[8.64, 0, 0], [0, 8.48, 0], [0, 0, 8.12]], "born_charges_e": [{"site": "Zn", "mean": 2.3, "tensor": [[2.33, 0.57, -0.4], [-0.37, 2.29, 0.46], [0.25, -0.18, 2.27]]}, {"site": "Cr", "mean": 4.12, "tensor": [[4.12, 0, 0], [0, 4.6, 1.64], [0, -0.06, 3.65]]}, {"site": "N1", "mean": -2.88, "tensor": [[-0.98, 0, 0], [0, -3.62, -1.17], [0, -0.7, -4.04]]}, {"site": "N2", "mean": -2.92, "tensor": [[-3.9, 1.08, 0.76], [1.64, -2.78, -0.68], [0.43, -0.25, -2.08]]}]}, "ground_state": {"method": "r²SCAN", "program": "dft", "energy_above_hull_meV_per_atom": 42, "magnetic_order": "ferromagnetic"}, "notes_on_the_results": {"notes": ["The crystal has no gap in r²SCAN, and a separate run found one of 1.18 eV in HSE06.", "Where the gap without exact exchange is narrow or closed, as it is here, HSE06's electronic permittivity can be far off.", "The remaining notes are on the crystal's structure and ground state.", "The ground state's bands, in r²SCAN, touch or overlap only slightly, and that functional can close a real gap."]}, "run_times": {"this_property": ["HSE06 single point (12 atoms, 72 k-points, spin-polarised): 58 s on 16 vCPUs (Intel Xeon).", "HSE06 DFPT permittivity and Born charges with their ground state (12 atoms, 72 k-points, further k-points of its own for the field's response, spin-polarised): 6.8 min on 32 vCPUs (Intel Xeon).", "Together these used 3.9 vCPU-hours."]}}